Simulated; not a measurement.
{"formula": "K2SnCl2F4", "space_group": "I4/mmm", "property": "relaxed structure and formation energy", "method": {"name": "r²SCAN", "program": "dft", "known_error": "On oxides and halides in our tests, it missed measured formation enthalpies by 0.07 eV per atom and volumes by 1% on average. Its competing phases and elements may have used any of our builds. Put on one zero, their energies agreed within 0.13 meV per atom in nine of ten, but about one magnetic run in fifty ended in another state."}, "notes": ["A learned potential took the relaxation's first steps, and DFT finished it. No distortion of lower symmetry was looked for, except any that an order of spins or orbitals brings, so the crystal may be unstable against one.", "The values with spin–orbit coupling rest on a further run, with no atom moved. All the others leave it out.", "The hull is built from a list of measured and predicted phases of these elements, in the same method. Most of those were relaxed by a learned potential and then loosely by DFT, which in a few left the potential's cell as it was.", "The formation energy is relative to bcc K, grey Sn, Cl₂ molecules and F₂ molecules.", "Our list of phases has no other structure of this formula, so none was compared.", "The gap of a halide in r²SCAN is typically 25 to 35% too narrow, by our tests."], "values": {"formation_energy_eV_per_atom": -2.575, "energy_above_hull_meV_per_atom": 0, "cohesive_energy_eV_per_atom": 3.81, "band_gap_eV": 5.2, "gap_is_direct": false, "least_direct_gap_eV": 5.3, "density_g_per_cm3": 2.73, "volume_Å3_per_atom": 23.25, "magnetic_order": "none", "formation_energy_with_spin_orbit_eV_per_atom": -2.572, "band_gap_with_spin_orbit_eV": 5.17, "least_direct_gap_with_spin_orbit_eV": 5.27, "dimensions_of_bonding": 3, "is_polar": false, "nearest_neighbours_Å": {"Sn–F": 1.98, "Sn–Cl": 2.43, "K–F": 2.64}, "neighbours": {"K": "4 F at 2.64 Å and 4 Cl at 3.48 Å", "Sn": "4 F at 1.98 Å and 2 Cl at 2.43 Å [SnF₄Cl₂ octahedron]", "Cl": "1 Sn at 2.43 Å and 4 K at 3.48 Å", "F": "1 Sn at 1.98 Å and 2 K at 2.64 Å"}, "lowest_mixture_of_other_formulas": [{"formula": "K2SnF6", "space_group": "P-3m1", "share_of_atoms": 0.667, "formation_energy_eV_per_atom": -2.989, "structure_is_from": "the Materials Project"}, {"formula": "K2SnCl6", "space_group": "P2_1/c", "share_of_atoms": 0.333, "formation_energy_eV_per_atom": -1.725, "structure_is_from": "the Materials Project"}], "energy_above_that_mixture_meV_per_atom": -7}, "structure": {"cell": {"a": 6.935, "c": 8.701}, "sites": [["K", "4d", 0, 0.5, 0.25], ["Sn", "2a", 0, 0, 0], ["Cl", "4e", 0, 0, 0.2789], ["F", "8i", 0.2852, 0, 0]], "relaxed_in": "r²SCAN", "before_relaxation": {"source": "a calculated one, made by putting other elements into a structure from the Materials Project or the Crystallography Open Database and relaxing it with the learned potential PET-OMat", "space_group": "I4/mmm", "cell": {"a": 7.162, "c": 8.703}, "sites": [["K", "4d", 0, 0.5, 0.25], ["Sn", "2a", 0, 0, 0], ["Cl", "4e", 0, 0, 0.2795], ["F", "8i", 0.2821, 0, 0]]}}, "notes_on_the_results": {"notes": ["No moments survive from a start with parallel spins.", "The band gap is indirect, from the zone-boundary point k = (0, 0, 1) to Γ. The least direct gap lies at Γ. Here k is in the reciprocal axes of the conventional cell."]}, "run_times": {"relaxation_and_ground_state": ["The learned potential PET-MAD, first guess at the structure, which DFT may not use (9 atoms): 10 s on 4 vCPUs (Intel Xeon).", "r²SCAN single point, 3 runs (9 atoms): from 6 s (3×3×3 k-mesh) to 10 s (75 k-points, spin-polarised) on 4 vCPUs (Intel Xeon), summing to 24 s.", "r²SCAN relaxation (9 atoms, 75 k-points, 5 steps): 15 s on 4 vCPUs (Intel Xeon).", "r²SCAN single point with band energies, 3 runs (9 atoms, 75 k-points): from 5 s (bands at 10 k-points) to 12 s (bands at 59 k-points) on 4 vCPUs (Intel Xeon), summing to 24 s.", "r²SCAN+SOC single point with band energies (9 atoms, 3×3×3 k-mesh, bands at 10 k-points): 13 s on 4 vCPUs (Intel Xeon).", "Together these used 5.7 vCPU-minutes."]}}